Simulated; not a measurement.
{"formula": "Ba3CrN4", "space_group": "Pnma", "property": "effective masses", "method": {"name": "r²SCAN without spin–orbit coupling or phonons, as the bare bands' conductivity masses, averaged over each edge's carriers at 300 K", "program": "The DFT code and BoltzTraP2 26.3.1", "known_error": "We have no test on the edges of a gap that may lie between d levels, whose masses depend strongly on the functional."}, "notes": ["A carrier's mass is the harmonic mean over directions.", "The distance to the next band is the least at one k-point, among the states within 0.1 eV of the edge.", "The remaining notes are on the crystal's structure and ground state.", "The gap in r²SCAN is typically 20 to 30% too narrow, by our tests."], "values": {"electron_mass_mₑ": 1.6, "electron_masses_by_direction_mₑ": {"along a": 1.2, "along b": 1.8, "along c": 2.0}, "electron_density_of_states_mass_mₑ": 1.6, "effective_density_of_conduction_states_at_300_K_per_cm3": 5.1e+19, "conduction_bottom_at": "Γ", "distance_to_the_next_conduction_band_eV": 0.0, "hole_mass_mₑ": 2.0, "hole_masses_by_direction_mₑ": {"along a": 1.3, "along b": 2.1, "along c": 4.2}, "hole_density_of_states_mass_mₑ": 2.3, "effective_density_of_valence_states_at_300_K_per_cm3": 8.9e+19, "valence_top_at": "Γ", "distance_to_the_next_valence_band_eV": 0.0}, "structure": {"cell": {"a": 7.75, "b": 9.554, "c": 7.903}, "sites": [["Ba", "4c", 0.1542, 0.25, 0.0813], ["Ba", "8d", 0.0493, 0.5451, 0.2829], ["Cr", "4c", 0.2212, 0.25, 0.516], ["N", "4c", 0.014, 0.25, 0.4343], ["N", "4c", 0.2083, 0.25, 0.7381], ["N", "8d", 0.1698, 0.5986, 0.9558]], "relaxed_in": "r²SCAN", "starting_structure": "a calculated one from the Alexandria database"}, "ground_state": {"method": "r²SCAN", "program": "dft", "energy_above_hull_meV_per_atom": 27, "magnetic_order": "none"}, "notes_on_the_results": {"notes": ["The remaining notes are on the crystal's structure and ground state.", "The crystal lies 27 meV per atom above another structure of this formula, one built by analogy with a form of Sr₃CrN₄, in space group Pbca."]}, "run_times": {"this_property": ["r²SCAN single point with band energies, 6 runs (32 atoms, 3×3×3 k-mesh): from 14 s (bands at 26 k-points) to 63 s (bands at 320 k-points) on 16 vCPUs (AMD EPYC), summing to 4.3 min.", "BoltzTraP2, band interpolation and Boltzmann transport (32 atoms, 14 bands, 434 irreducible k-points): 14 s on 4 vCPUs (AMD EPYC).", "Together these used 70 vCPU-minutes."]}}